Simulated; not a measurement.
{"conductor": "Cu (fcc)", "boundary": "Σ27 (115)[1-10] symmetric tilt boundary", "disorientation_deg": 31.6, "guest": "W", "series": ["The resistance that guests add to the Σ27 (115)[1-10] symmetric tilt boundary of Cu (fcc)", "The resistance that W adds to conductors' grain boundaries"], "method": "Landauer transmission at zero bias between two semi-infinite perfect crystals, from plane-wave PAW DFT in our DFT code, in r²SCAN, PBEsol and LAK (the meta-GGA of Lebeda, Aschebrock and Kümmel), all on one structure. The junction's potential comes from a slab of 162 atoms, with about 15 Å or more of each crystal, k-points that span 38 Å or more, a Gaussian smearing of 0.1 eV and no search for lower electronic states. Each crystal's potential comes from a bulk run of its own. The plane waves fade out smoothly around 450 eV in r²SCAN, 360 eV in PBEsol and 570 eV in LAK. The conductance per area, G, is averaged over the electrons' energies at 300 K, with the atoms at rest, and is summed over 583 inequivalent k-points in r²SCAN, which the program refined. With G₁ and G₂ the perfect crystals' ballistic conductances, the specific resistance is 1/G − (1/G₁ + 1/G₂)/2, a formula that takes the arriving electrons' directions to be randomised. 1 fΩ m² is 10⁻¹⁵ Ω m². Those sizes and methods are of the cell with 3.01 guests per nm². The clean boundary has the same cutoffs, in its own repeat.", "structure_found_by": "The clean boundary is flat, ordered and at 0 K. 4,129 trials on interatomic potentials, ranked by the learned potential PET-MAD, proposed its forms. r²SCAN relaxed the best in a periodic bicrystal, whose boundaries are about 12 Å apart, and this is the lowest that ended soundly, or the simplest that ties with it. It was then set between two perfect crystals at r²SCAN's lattice, which were held at the offset of that bicrystal's grains, and r²SCAN relaxed the 26 Å between them again, in a slab with about 7 Å or more of each. At 1.0 guests per nm², a learned potential proposed the guest's sites, r²SCAN relaxed 7 of them, and the lowest sound one was taken. Each denser cell starts from that site in a smaller repeat, with no new search, so it needn't be the lowest form at its coverage, and whether it would form wasn't calculated. Every cell was relaxed as a bicrystal with guests at one of its two boundaries, whose grains could part and slide, and then between perfect crystals as the clean one was. The guests are an ordered array, and not a random one. The dilute guest had no moment over 0.1 μB, so no cell has spin.", "tests": "On 15 ordered grain boundaries in 11 conductors, 25 Å of each crystal in the slab changed the resistance by at most 0.5%. Relaxing a region about 10 Å thicker around each of those boundaries changed its resistance by at most 2%. As a second code, SIESTA with TBtrans repeated 200 of our smaller ordered boundaries in PBEsol, on the same structures and by the same formula. Of those, 95 had a guest, and 183 were drawn at random. It gave no result on 2 more. Our DFT code's whole resistance differed from SIESTA's by a median 1.3%, and by at most 20%. In seven null tests, in which the guest was the host's own atom in a shaken supercell, the resistance came within 1.5% of the clean boundary's, and our margin for a real change is twice that. Without the refined run, what the guests add in the main method moved by a median 0.2% of the clean boundary's resistance, and by at most 3%, in 51 cells of 19 cases. A null test at copper's coherent twin was then 3.6% off, so without that run the margin is 7% at a boundary that reflects under a tenth.", "lab_check": "We found no usable measurement of what a known amount of an impurity adds to a boundary's resistance. On elemental metals' clean boundaries this method missed its lab check, as in earlier studies, since real polycrystals resisted up to several times as much.", "doubts": ["Some of these results are doubtful; see the notes after them."], "the_dilute_site": {"about": "In r²SCAN, PBEsol and RPBE, on r²SCAN's structures, scaled to each method's lattice, at a fixed length and at 0 K. A negative energy favours the boundary over the guest's lowest site in the bulk. In 20 tests, twice the area moved such an energy by about 0.04 eV on average (3 to 6% of the mean size), and by 0.2 eV at most. The lab check above isn't of these energies.", "sort": "in place of Cu", "distance_from_the_boundary's_plane_A": 2.97, "segregation_energy_eV": {"r²SCAN": -0.42, "PBEsol": -0.42, "RPBE": -0.26}}, "by_coverage": [{"guests_per_nm2": 1.0, "guests'_spacing_along_their_rows_and_between_those_A": [7.6, 13.2], "doubts": ["Some of these results are doubtful; see the notes after them."], "results": {"r²SCAN": {"specific_resistance_fOhm_m2": 0.419, "conductance_per_fOhm_m2": 0.7659, "perfect_crystal's_ballistic_conductance_per_fOhm_m2": 1.13, "percent_of_channels_reflected": 32.1, "program's_estimate_of_the_k_sum's_error_in_the_conductance_percent": 0.7}, "PBEsol": {"specific_resistance_fOhm_m2": 0.423, "conductance_per_fOhm_m2": 0.7655, "perfect_crystal's_ballistic_conductance_per_fOhm_m2": 1.13, "percent_of_channels_reflected": 32.4, "program's_estimate_of_the_k_sum's_error_in_the_conductance_percent": 0.6}, "LAK": {"specific_resistance_fOhm_m2": 0.417, "conductance_per_fOhm_m2": 0.7656, "perfect_crystal's_ballistic_conductance_per_fOhm_m2": 1.13, "percent_of_channels_reflected": 32.0, "program's_estimate_of_the_k_sum's_error_in_the_conductance_percent": 0.8}}, "clean_boundary's_specific_resistance_fOhm_m2": {"r²SCAN": 0.121, "PBEsol": 0.122, "LAK": 0.124}, "added_resistance_fOhm_m2": {"r²SCAN": 0.298, "PBEsol": 0.302, "LAK": 0.293}, "added_as_percent_of_the_clean": {"r²SCAN": 245, "PBEsol": 248, "LAK": 236}, "agreement": "All 3 methods with a value have it raise the resistance, by 236% to 248%.", "in_r²SCAN": {"guest's_neighbours_within_1.25_times_its_shortest_bonds_A": {"Cu": [2.55, 2.55, 2.6, 2.61, 2.65, 2.65, 2.65, 2.65, 2.69, 2.69, 2.7, 2.7, 3.04]}, "widening_over_the_clean_boundary_A": 0.02, "grains'_slide_from_the_start_A": 0.01, "largest_change_in_a_distance_under_3.5_A_from_the_start_A": 0.03, "guest's_Bader_charge_e": 0.58}, "notes_on_the_results": {"doubts": ["In r²SCAN and PBEsol and LAK this cell or the clean one lacks the second, refined self-consistent run, so their difference is less sure.", "An atom moved by 0.3 Å in the last relaxation, so this form differs from the bicrystal's."]}}, {"guests_per_nm2": 3.01, "guests'_spacing_along_their_rows_and_between_those_A": [2.5, 13.1], "doubts": ["Some of these results are doubtful; see the notes after them."], "results": {"r²SCAN": {"specific_resistance_fOhm_m2": 0.531, "conductance_per_fOhm_m2": 0.706, "perfect_crystal's_ballistic_conductance_per_fOhm_m2": 1.13, "percent_of_channels_reflected": 37.5, "program's_estimate_of_the_k_sum's_error_in_the_conductance_percent": 0.6}, "PBEsol": {"specific_resistance_fOhm_m2": 0.534, "conductance_per_fOhm_m2": 0.7056, "perfect_crystal's_ballistic_conductance_per_fOhm_m2": 1.13, "percent_of_channels_reflected": 37.7, "program's_estimate_of_the_k_sum's_error_in_the_conductance_percent": 0.6}, "LAK": {"specific_resistance_fOhm_m2": 0.532, "conductance_per_fOhm_m2": 0.7045, "perfect_crystal's_ballistic_conductance_per_fOhm_m2": 1.13, "percent_of_channels_reflected": 37.5, "program's_estimate_of_the_k_sum's_error_in_the_conductance_percent": 0.6}}, "clean_boundary's_specific_resistance_fOhm_m2": {"r²SCAN": 0.121, "PBEsol": 0.122, "LAK": 0.124}, "added_resistance_fOhm_m2": {"r²SCAN": 0.41, "PBEsol": 0.413, "LAK": 0.408}, "added_as_percent_of_the_clean": {"r²SCAN": 337, "PBEsol": 340, "LAK": 328}, "agreement": "All 3 methods with a value have it raise the resistance, by 328% to 340%.", "in_r²SCAN": {"guest's_neighbours_within_1.25_times_its_shortest_bonds_A": {"W": [2.53, 2.53], "Cu": [2.65, 2.66, 2.7, 2.7, 2.72, 2.72, 2.75, 2.75, 2.78, 2.78, 2.9]}, "widening_over_the_clean_boundary_A": 0.09, "grains'_slide_from_the_start_A": 0.05, "largest_change_in_a_distance_under_3.5_A_from_the_start_A": 0.14, "guest's_Bader_charge_e": 0.41}, "notes_on_the_results": {"doubts": ["In r²SCAN and PBEsol and LAK this cell or the clean one lacks the second, refined self-consistent run, so their difference is less sure."]}}], "the_boundary": {"about": "In r²SCAN, for the clean boundary in the periodic bicrystal. A bond joins atoms within 3.05 Å. An atom is disturbed if its neighbours lie, as a root mean square, over a tenth of the shortest bond from their places in either grain. The grains are distorted even in their middles, so the bicrystal's two boundaries interact. ", "lattice_constants_A": [3.576, 3.576, 3.576], "energy_J_m2": 0.767, "excess_volume_A3_per_A2": 0.1, "repeat's_area_A2": 33.2, "the_boundary's_plane_is": "a glide plane", "disturbed_atoms_per_nm2": 72.3, "net_bonds_missing_per_nm2": 6.0, "shortest_distances_A": {"bicrystal": {"Cu–Cu": 2.41}, "bulk": {"Cu–Cu": 2.53}}}, "structure_at_3.01_guests_per_nm2": {"guest's_place_among_the_atoms_between_counted_from_0": 28, "repeat_in_the_plane_A": [[2.5284, 0.0, 0.0], [0.0, 13.1378, 0.0]], "lower_crystal": {"fills_the_heights_below_A": -0.294, "vectors_A": [[-2.5284, 0.0, 0.0], [1.2642, -6.5689, 0.0], [0.0, 2.4329, 0.6881]], "atoms_A": [["Cu", -0.001, 3.274, 6.243]]}, "atoms_between_A": [["Cu", -0.001, 7.658, 0.051], ["Cu", 1.263, 1.074, 0.04], ["Cu", -0.001, 10.092, 0.75], ["Cu", 1.263, 3.502, 0.719], ["Cu", -0.001, 12.517, 1.437], ["Cu", 1.263, 5.942, 1.41], ["Cu", -0.001, 1.792, 2.1], ["Cu", 1.263, 8.392, 2.119], ["Cu", -0.001, 4.211, 2.76], ["Cu", 1.263, 10.834, 2.828], ["Cu", -0.001, 6.668, 3.45], ["Cu", 1.263, 0.108, 3.52], ["Cu", -0.001, 9.142, 4.183], ["Cu", 1.263, 2.498, 4.167], ["Cu", -0.001, 11.587, 4.927], ["Cu", 1.263, 4.925, 4.778], ["Cu", -0.001, 0.816, 5.632], ["Cu", 1.263, 7.409, 5.469], ["Cu", -0.001, 3.207, 6.215], ["Cu", 1.263, 9.908, 6.25], ["Cu", -0.001, 5.665, 6.76], ["Cu", 1.263, 12.287, 7.116], ["Cu", -0.001, 8.169, 7.468], ["Cu", 1.263, 1.53, 7.762], ["Cu", 1.263, 3.994, 8.207], ["Cu", -0.001, 10.527, 8.403], ["Cu", 1.263, 6.454, 8.708], ["Cu", 1.263, 8.693, 9.567], ["W", -0.001, 12.95, 9.496], ["Cu", -0.001, 2.45, 9.77], ["Cu", -0.001, 4.953, 10.143], ["Cu", 1.263, 10.855, 10.645], ["Cu", 1.263, 6.827, 11.169], ["Cu", 1.263, 1.118, 11.525], ["Cu", -0.001, 8.851, 11.74], ["Cu", 1.263, 3.584, 11.667], ["Cu", -0.001, 12.189, 12.295], ["Cu", -0.001, 5.45, 12.769], ["Cu", 1.264, 10.176, 13.312], ["Cu", -0.001, 2.64, 13.494], ["Cu", 1.264, 7.485, 13.668], ["Cu", 1.264, 0.501, 13.916], ["Cu", 1.264, 4.636, 14.68], ["Cu", -0.001, 11.632, 14.806], ["Cu", -0.001, 9.052, 15.23], ["Cu", -0.001, 6.552, 15.788], ["Cu", 1.264, 2.334, 15.592], ["Cu", 1.264, 13.136, 16.304], ["Cu", 1.264, 10.662, 16.76], ["Cu", -0.001, 4.132, 16.782], ["Cu", 1.264, 8.224, 17.295], ["Cu", -0.001, 1.685, 17.62], ["Cu", 1.264, 5.862, 18.015], ["Cu", 0.0, 12.32, 18.251], ["Cu", 0.0, 9.888, 18.8], ["Cu", 1.264, 3.42, 18.852], ["Cu", -0.001, 7.508, 19.438], ["Cu", 1.264, 0.906, 19.599], ["Cu", 0.0, 5.112, 20.149], ["Cu", 1.264, 11.579, 20.255], ["Cu", 0.0, 2.641, 20.892], ["Cu", 1.264, 9.17, 20.883], ["Cu", 0.0, 0.166, 21.615], ["Cu", 1.264, 6.769, 21.545], ["Cu", 0.0, 10.862, 22.293], ["Cu", 1.264, 4.341, 22.232], ["Cu", 0.0, 8.44, 22.954], ["Cu", 1.264, 1.888, 22.948], ["Cu", 0.0, 6.017, 23.624], ["Cu", 1.264, 12.577, 23.653], ["Cu", 0.0, 3.585, 24.307], ["Cu", 1.264, 10.134, 24.335], ["Cu", 0.0, 1.145, 25.01], ["Cu", 1.264, 7.703, 25.015]], "upper_crystal": {"fills_the_heights_above_A": 25.352, "vectors_A": [[2.5284, 0.0, 0.0], [-1.2642, 6.5689, 0.0], [0.0, -2.4329, 0.6881]], "atoms_A": [["Cu", 0.0, 9.893, 18.814]]}}, "notes_on_the_results": {"doubts": ["The bicrystal in which it was searched was distorted even in its grains' middles, so thicker grains may have another form."]}, "run_times": ["r²SCAN relaxation between two leads, in our DFT code (114 atoms): 21 s on one H200.", "r²SCAN relaxation of a bicrystal and its third vector, in our DFT code, 2 runs (216 atoms): 16 to 20 s each on one H100.", "r²SCAN relaxation between two leads, in our DFT code, in which at least one calculation stopped for want of memory: 568 s on 32 vCPUs (AMD EPYC).", "r²SCAN relaxation between two leads, in our DFT code (342 atoms): 65 s on one H100.", "r²SCAN transmission in our DFT code, 3 runs (162 to 486 atoms): 106 to 437 s each on one H100.", "PBEsol transmission in our DFT code, 3 runs (162 to 486 atoms): 123 to 420 s each on one H100.", "LAK transmission in our DFT code, 3 runs (162 to 486 atoms): 130 to 564 s each on one H100.", "r²SCAN relaxation of a bicrystal and its third vector, in our DFT code, 2 runs (72 atoms): 69 to 102 s each on 16 vCPUs (AMD EPYC, AMD EPYC 9755).", "r²SCAN relaxation between two leads, in our DFT code (114 atoms): 305 s on 32 vCPUs (AMD EPYC 9755)."]}